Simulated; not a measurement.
{"formula": "Ba2IrIn6", "space_group": "P-3m1", "property": "Mössbauer parameters", "of": {"nucleus": "193Ir"}, "method": {"name": "r²SCAN", "program": "dft", "known_error": "These runs use's own PAW data, which differ from the ground state's."}, "notes": ["Spin–orbit coupling is left out, which can move the gradients at and beside Ir and In. In our tests it moved some heavy elements' by next to nothing, and Bi's in Bi₂Se₃ by over half."], "values": {"sites": {"Ir": {"isomer_shift_mm_per_s": -0.34, "quadrupole_splitting_mm_per_s": -0.23, "Vzz_1e21_V_per_m2": -1.48, "asymmetry": 0, "Vzz_axis": "along c"}}}, "structure": {"cell": {"a": 6.939, "c": 6.087}, "sites": [["Ba", "2d", "1/3", "2/3", 0.2015], ["Ir", "1a", 0, 0, 0], ["In", "6i", 0.1645, 0.8355, 0.6964]], "relaxed_in": "r²SCAN", "starting_structure": "a calculated one from the Alexandria database"}, "ground_state": {"method": "r²SCAN", "program": "dft", "energy_above_hull_meV_per_atom": 89, "magnetic_order": "none"}, "notes_on_the_results": {"notes": ["The parameters are for atoms at rest. Velocities are for the γ ray of 73 keV. The splitting has the sign of eQVzz, for the ground level's tabulated quadrupole moment Q of +751 mb (Stone, IAEA, INDC(NDS)-0833, 2021).", "At Ir, a coarser mesh of k-points changes the quadrupole splitting by 0.03 mm/s.", "By Löwdin's projections in the DFT code, Ir's d orbitals hold 8.19 electrons, and dxy + dx²−y² − (dxz + dyz)/2 − dz² is 0.00, with z along the axis of Vzz. These counts move charge from anions to cations, so they compare only between sites with like neighbours, and to about 0.03 electron. A positive imbalance makes Vzz more positive, but uneven p orbitals, which aren't counted, often outweigh it.", "The isomer shift is against Ir metal, from the density at the nucleus by a straight line that is fitted to the measured shifts of 7 sites. So few sites make the known error itself unsure, and five of them are complex ions, which we calculated in salts of our own choice."]}, "run_times": {"this_property": ["r²SCAN single point with electric field gradients (9 atoms, 1,944 k-points): 67 s on 4 vCPUs (Intel Xeon).", "r²SCAN single point with electric field gradients on a coarser k-mesh as a check (9 atoms, 900 k-points): 30 s on 4 vCPUs (Intel Xeon).", "r²SCAN single point (9 atoms, 384 k-points): 27 s on 4 vCPUs (AMD EPYC).", "Together these used 8.3 vCPU-minutes."]}}